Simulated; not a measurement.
{"formula": "GdFePoO6", "space_group": "P-31c", "property": "band gap", "method": {"name": "HSE06, without phonons or spin–orbit coupling", "program": "dft", "known_error": "In our tests on 44 magnetic insulators of 3d metals, HSE06 missed the measured gap, mostly an edge of absorption, by 0.7 eV on average, and was usually too wide."}, "notes": ["The least direct gap is taken within one spin.", "Spin–orbit coupling, which is left out, may narrow this gap.", "In our tests on 27 insulators with polonium, it took 0.7 eV off the gap in the median, and up to 1.5.", "HSE06's band edges were sought on its k-mesh, at points where the ground state's bands lie at or near their edges, and where its own levels pointed to a narrower gap. So a place that symmetry doesn't fix is usually taken from those bands, and is only rough.", "Excitations within a partly filled d shell can absorb light far below this gap.", "HSE06 with spin–orbit coupling isn't set up here for magnets.", "Coordinates of k are in the reciprocal axes of the conventional cell.", "The remaining notes are on the crystal's structure and ground state.", "Nearly all the compounds of Po from which the hull is built are copies of like elements' compounds, so a missing competing phase is likelier than usual.", "r²SCAN+U can choose the wrong magnetic order, or give one to a crystal that really has none."], "caution": "The crystal's structure or ground state is in some doubt; see the notes after the results.", "values": {"band_gap_eV": 2.5, "gap_type": "between opposite spins", "valence_top_at": "near k = (0.65, −0.31, 0.47)", "conduction_bottom_at": "Γ", "least_direct_gap_eV": 2.79, "least_direct_gap_at": "Γ", "band_gap_with_spin_orbit_eV": null, "sizes_of_the_largest_moments_within_atomic_spheres_μB": {"Gd": 6.9, "Fe": 4.06}}, "structure": {"cell": {"a": 5.301, "c": 9.942}, "sites": [["Gd", "2b", 0, 0, 0], ["Fe", "2c", "1/3", "2/3", 0.25], ["Po", "2d", "2/3", "1/3", 0.25], ["O", "12i", -0.0018, 0.3583, 0.6377]], "relaxed_in": "r²SCAN+U (U = 2.5 eV on Fe)", "starting_structure": "a guess, made by putting other elements into another crystal's structure, with its cell estimated from like compounds, by learned potentials and a fit to DFT's volumes"}, "ground_state": {"method": "r²SCAN+U", "program": "dft", "energy_above_hull_meV_per_atom": 55, "band_gap_eV": 1.5, "magnetic_order": "ferromagnetic", "kind_of_order_is_decided_in_this_method": false}, "notes_on_the_results": {"notes": ["The valence top is in the majority spin, and the conduction bottom in the other.", "The remaining notes are on the crystal's structure and ground state.", "The magnetic order is undecided, since the runs disagree on how the lowest states rank.", "The magnetic order is in doubt, since the runs that ranked the orders may have filled the orbitals differently."]}, "run_times": {"this_property": ["HSE06 single point with band energies (18 atoms, 48 k-points, bands at 3 k-points, spin-polarised): 48 s on 16 vCPUs (AMD EPYC)."]}}